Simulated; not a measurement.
{"formula": "CaNi8In3", "space_group": "R3m", "property": "relaxed structure and formation energy", "method": {"name": "r²SCAN", "program": "dft", "known_error": "On magnetic metals in our tests, it missed measured formation enthalpies by 0.08 eV per atom and volumes by 2% on average. Its competing phases and elements may have used any of our builds. Put on one zero, their energies agreed within 0.13 meV per atom in nine of ten, but about one magnetic run in fifty ended in another state."}, "notes": ["A learned potential took the relaxation's first steps, and DFT finished it. No distortion of lower symmetry was looked for, except any that an order of spins or orbitals brings, so the crystal may be unstable against one.", "The hull is built from a list of measured and predicted phases of these elements, in the same method. Most of those were relaxed by a learned potential and then loosely by DFT, which in a few left the potential's cell as it was.", "In our tests the cohesive energies of 22 transition metals missed by 0.4 eV per atom on average, and a compound carries its elements' errors in proportion.", "The states at the Fermi level are averaged over about 0.1 eV.", "A label such as Ni1 counts that element's sites, in the structure's order.", "The formation energy is relative to fcc Ca, ferromagnetic fcc Ni and tetragonal In.", "Our list of phases has no other structure of this formula, so none was compared."], "caution": "Some of these results are doubtful; see the notes after them.", "values": {"formation_energy_eV_per_atom": -0.088, "energy_above_hull_meV_per_atom": 97, "cohesive_energy_eV_per_atom": 3.96, "band_gap_eV": 0.0, "states_at_fermi_level_per_eV_per_atom": 0.83, "unenhanced_sommerfeld_coefficient_mJ_per_K2_per_mol_of_atoms": 1.97, "density_g_per_cm3": 8.5, "volume_Å3_per_atom": 13.9, "magnetic_order": "antiferromagnetic", "kind_of_order_is_decided_in_this_method": false, "net_moment_μB_per_formula_unit": 0.0, "dimensions_of_bonding": 3, "is_polar": true, "nearest_neighbours_Å": {"Ni–Ni": 2.41, "Ni–In": 2.84, "Ca–Ni": 2.87}, "neighbours": {"Ca": "12 Ni (3 at 2.87, 6 at 2.90 and 3 at 2.92 Å) and 4 In (3 at 3.00 and 1 at 3.01 Å)", "Ni1": "6 Ni (3 at 2.42 and 3 at 2.43 Å) and 6 In at 2.87 Å [icosahedron]", "Ni2": "6 Ni (3 at 2.47 and 3 at 2.50 Å), 3 Ca at 2.87 Å and 3 In at 2.87 Å [icosahedron]", "Ni3": "6 Ni at 2.41 to 2.48 Å, 5 In (1 at 2.84, 2 at 2.85 and 2 at 2.89 Å) and 1 Ca at 2.92 Å [icosahedron]", "Ni4": "6 Ni at 2.42 to 2.50 Å, 4 In (3 at 2.84 and 1 at 2.95 Å) and 2 Ca at 2.90 Å [icosahedron]", "In1": "12 Ni (3 at 2.87, 6 at 2.89 and 3 at 2.95 Å), 1 In at 2.99 Å and 3 Ca at 3.00 Å", "In2": "12 Ni (3 at 2.84, 6 at 2.85 and 3 at 2.87 Å) and 4 In (1 at 2.99 and 3 at 3.00 Å)", "In3": "12 Ni (9 at 2.84 and 3 at 2.87 Å), 3 In at 3.00 Å and 1 Ca at 3.01 Å"}, "lowest_mixture_of_other_formulas": [{"formula": "Ni", "share_of_atoms": 0.583}, {"formula": "CaIn2", "space_group": "P6_3/mmc", "share_of_atoms": 0.25, "formation_energy_eV_per_atom": -0.594, "structure_is_from": "the Materials Project"}, {"formula": "NiIn", "space_group": "P6/mmm", "share_of_atoms": 0.167, "formation_energy_eV_per_atom": -0.222, "structure_is_from": "the Materials Project"}], "energy_above_that_mixture_meV_per_atom": 97}, "structure": {"cell": {"a": 4.894, "c": 24.122}, "sites": [["Ca", "3a", 0, 0, 0], ["Ni", "3a", 0, 0, 0.1872], ["Ni", "3a", 0, 0, 0.6877], ["Ni", "9b", 0.1645, 0.8355, 0.7724], ["Ni", "9b", 0.1677, 0.8323, 0.2685], ["In", "3a", 0, 0, 0.3756], ["In", "3a", 0, 0, 0.4995], ["In", "3a", 0, 0, 0.8751]], "relaxed_in": "r²SCAN", "before_relaxation": {"source": "a calculated one from the Alexandria database", "space_group": "R3m", "cell": {"a": 4.959, "c": 24.33}, "sites": [["Ca", "3a", 0, 0, 0], ["Ni", "3a", 0, 0, 0.1871], ["Ni", "3a", 0, 0, 0.6875], ["Ni", "9b", 0.1645, 0.8355, 0.7723], ["Ni", "9b", 0.1678, 0.8322, 0.2685], ["In", "3a", 0, 0, 0.3749], ["In", "3a", 0, 0, 0.4991], ["In", "3a", 0, 0, 0.8753]]}}, "notes_on_the_results": {"notes": ["The magnetic order is undecided, since the lowest states are too close to rank with confidence. DFT often gives a metal weak moments that the real one lacks, so this one's may not be real."]}, "run_times": {"relaxation_and_ground_state": ["The learned potential PET-OMat, first guess at the structure, which DFT may not use (12 atoms): 16 s on 4 vCPUs (AMD EPYC).", "r²SCAN single point, 11 runs (12 atoms): from 20 s (64 k-points, spin-polarised) to 85 s (196 k-points, spin-polarised, light settings) on 4 vCPUs (Intel Xeon), summing to 11 min.", "r²SCAN single point, 45 runs (spin-polarised): from 10 s to 78 s (both of those: 12 atoms, 196 k-points, light settings) on 16 vCPUs, summing to 18 min.", "r²SCAN relaxation (12 atoms, 256 k-points, spin-polarised, 5 steps): 40 s on 16 vCPUs (Intel Xeon).", "r²SCAN single point with band energies (24 atoms, 289 k-points, bands at 88 k-points, spin-polarised): 56 s on 16 vCPUs (AMD EPYC).", "Together these used 6.1 vCPU-hours."]}}